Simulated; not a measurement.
{"material": "amorphous P₀.₇Ge₀.₃O₁.₄₃N₀.₆₁ on GaN", "family": "amorphous insulators on GaN and silicon carbide", "design": {"channel": "GaN", "host": "P", "guest": "Ge", "share": 0.3, "nitrogen": 0.3}, "what": "one cell of amorphous P₀.₇Ge₀.₃O₁.₄₃N₀.₆₁", "formula": "Ge11N22O54P26", "method": "Quenched from the melt with the learned potential PET-MAD, which also gave the vibrations, and relaxed with its cell in r²SCAN (our DFT code). The gap with vibrations is from one snapshot, so its difference from the gap at rest is noisy. A gap is at Γ. It passes over one filled level for every 20 anions, and up to as many empty ones that are spread over fewer than ten atoms. The optical permittivity is from r²SCAN in VASP.", "check_against_measurements": {"summary": "Barriers for holes were compared with 18 photoemission values from three groups, mostly of simple oxides on GaN. A change of insulator within one group's values was 0.63 eV off, against 1.03 eV for predicting no change, but among the metal oxides alone it was hardly better than predicting no change. Barriers for electrons failed the same check (1.6 eV off, no better than no change), and oxynitrides, the interface's own dipole and the other properties are unchecked.", "properties": {"barrier for holes": {"bar": "missed, with an error in a change of 0.63 eV, where 0.5 was allowed and predicting no change gives 1.03", "least_change_taken_as_resolved": "0.65 eV"}}, "failed": {"barrier for electrons": "an error in a change of 1.63 eV, against a bar of 0.50 and 1.60 for predicting no change"}}, "known_limit": "Against 12 measured cases on GaN and SiC, ten of this method's conduction edges were within about 0.8 eV, as often high as low. MgO's was about 3 eV too low, and that of an oxide of Al and Ti 1.5 eV too high. So a change in the barrier for electrons between insulators was no better than predicting none.", "caveats": ["By our own rule, a cell is partly crystallised if its cations' strongest Bragg peak is over half a perfect crystal's. Glassy ones have 0.15 to 0.4 of it, and some lie between.", "The hybrid's gaps of these glasses can miss those of real films by about 2 eV either way. Silica's is 9.9 eV against a measured 8.9 (Afanas'ev and Stesmans, 2000), and MgO's barriers on GaN are 2.3 eV for holes and 0.1 for electrons, against a measured 1.2 and 2.8 (Supardan and colleagues, 2019)."], "quench_ps": 15.3, "partly_crystallised": false, "density_g_cm3": 2.899, "optical_permittivity_zz": 2.675, "gap_ev": {"r2scan": 3.564, "hse06": 4.695, "dielectric_dependent_pbe0": 6.725, "dielectric_dependent_pbe0_with_vibrations": 6.422}, "cations": {"Ge": {"anions_around": 4.364, "median_bond_angstrom": 1.794}, "P": {"anions_around": 4.0, "median_bond_angstrom": 1.571}}, "largest_force_left_ev_angstrom": 0.014, "structure_from_learned_potential": {"lattice_angstrom": [[11.827, 0.0, 0.0], [0.0, 11.827, 0.0], [0.0, 0.0, 11.827]], "sites_fractional": [["Ge", 0.56, 0.2395, 0.366], ["O", 0.8248, 0.9478, 0.0896], ["N", 0.78, 0.4701, 0.1788], ["O", 0.5449, 0.0321, 0.7292], ["O", 0.3037, 0.704, 0.3956], ["Ge", 0.5615, 0.7943, 0.5249], ["Ge", 0.7248, 0.2085, 0.0066], ["N", 0.8573, 0.397, 0.3746], ["O", 0.2983, 0.5757, 0.6681], ["O", 0.6589, 0.9762, 0.2767], ["N", 0.2985, 0.7337, 0.8376], ["P", 0.1709, 0.4205, 0.5173], ["P", 0.2881, 0.3804, 0.1926], ["O", 0.2182, 0.4708, 0.8467], ["O", 0.4021, 0.1846, 0.6525], ["N", 0.6346, 0.4312, 0.777], ["P", 0.7426, 0.4255, 0.3028], ["O", 0.1964, 0.0166, 0.957], ["O", 0.8032, 0.3197, 0.6821], ["Ge", 0.3717, 0.5485, 0.3934], ["O", 0.8906, 0.0274, 0.305], ["O", 0.8017, 0.6107, 0.511], ["Ge", 0.9386, 0.5511, 0.4962], ["P", 0.3094, 0.7932, 0.487], ["O", 0.3015, 0.4935, 0.256], ["O", 0.5943, 0.289, 0.0573], ["N", 0.1763, 0.3832, 0.112], ["O", 0.4517, 0.9856, 0.9142], ["O", 0.2152, 0.7915, 0.5825], ["O", 0.6295, 0.7043, 0.4299], ["O", 0.8329, 0.1046, 0.9404], ["P", 0.835, 0.4408, 0.0657], ["P", 0.6769, 0.5869, 0.4774], ["O", 0.986, 0.9397, 0.4819], ["N", 0.4458, 0.3245, 0.4196], ["N", 0.9261, 0.7648, 0.7089], ["P", 0.5039, 0.1647, 0.7161], ["P", 0.9846, 0.3741, 0.3486], ["O", 0.1257, 0.8611, 0.7786], ["P", 0.4862, 0.2555, 0.1217], ["O", 0.0293, 0.6679, 0.5449], ["N", 0.6082, 0.5651, 0.5909], ["N", 0.344, 0.9531, 0.728], ["P", 0.2, 0.5266, 0.7389], ["Ge", 0.8717, 0.8063, 0.8353], ["O", 0.2301, 0.5204, 0.4638], ["O", 0.8405, 0.7072, 0.9432], ["Ge", 0.3878, 0.6902, 0.7216], ["P", 0.6455, 0.7845, 0.7647], ["P", 0.7296, 0.634, 0.9414], ["P", 0.2527, 0.0304, 0.4558], ["O", 0.0914, 0.7559, 0.2732], ["P", 0.1683, 0.7464, 0.8358], ["N", 0.3102, 0.913, 0.4311], ["N", 0.6655, 0.5073, 0.3735], ["P", 0.5011, 0.1017, 0.9489], ["P", 0.8848, 0.9408, 0.412], ["P", 0.6051, 0.5456, 0.722], ["O", 0.9711, 0.469, 0.0544], ["P", 0.6536, 0.0033, 0.4137], ["O", 0.6228, 0.0833, 0.9813], ["O", 0.9347, 0.9193, 0.911], ["N", 0.3999, 0.3523, 0.1252], ["O", 0.6709, 0.3164, 0.2913], ["O", 0.4825, 0.1873, 0.8505], ["N", 0.2633, 0.2773, 0.2904], ["N", 0.4204, 0.7596, 0.5747], ["O", 0.9371, 0.7234, 0.1529], ["O", 0.1482, 0.0601, 0.3731], ["N", 0.685, 0.6513, 0.7999], ["O", 0.1201, 0.895, 0.1193], ["N", 0.0383, 0.4235, 0.4666], ["N", 0.2292, 0.304, 0.5068], ["O", 0.4872, 0.5857, 0.7661], ["O", 0.5527, 0.9255, 0.4561], ["P", 0.9939, 0.6573, 0.6731], ["N", 0.5175, 0.819, 0.7908], ["O", 0.0025, 0.0572, 0.0501], ["P", 0.7014, 0.3176, 0.7517], ["O", 0.5087, 0.1859, 0.2286], ["O", 0.1277, 0.5961, 0.1162], ["O", 0.43, 0.1499, 0.0457], ["O", 0.1415, 0.4478, 0.6461], ["O", 0.9402, 0.6204, 0.347], ["O", 0.6413, 0.6611, 0.022], ["O", 0.6644, 0.796, 0.6363], ["O", 0.0325, 0.4565, 0.2527], ["O", 0.7865, 0.5115, 0.9598], ["N", 0.1086, 0.6405, 0.7557], ["O", 0.9346, 0.5408, 0.6629], ["O", 0.8337, 0.3197, 0.0234], ["Ge", 0.151, 0.1752, 0.2803], ["P", 0.4571, 0.9407, 0.7831], ["O", 0.6097, 0.2312, 0.6834], ["N", 0.7647, 0.9497, 0.4671], ["O", 0.1694, 0.1023, 0.151], ["N", 0.3419, 0.1261, 0.4362], ["P", 0.0831, 0.4741, 0.1294], ["O", 0.0203, 0.2529, 0.3119], ["P", 0.9637, 0.7292, 0.2858], ["Ge", 0.2152, 0.9171, 0.6699], ["P", 0.1322, 0.013, 0.0617], ["Ge", 0.0845, 0.745, 0.1099], ["N", 0.6291, 0.1297, 0.438], ["O", 0.704, 0.2513, 0.8635], ["O", 0.1858, 0.0278, 0.5745], ["O", 0.8842, 0.8214, 0.3336], ["Ge", 0.7768, 0.0327, 0.208], ["O", 0.7619, 0.1627, 0.1485], ["O", 0.7303, 0.8641, 0.8237], ["P", 0.3286, 0.2588, 0.4255], ["P", 0.893, 0.0084, 0.9954], ["O", 0.1052, 0.7441, 0.9528]]}, "structure_after_r2scan": {"lattice_angstrom": [[12.154, 0.165, 0.576], [0.165, 11.295, 0.344], [0.576, 0.344, 11.624]], "sites_fractional": [["Ge", 0.5517, 0.2653, 0.3548], ["O", 0.8005, 0.9359, 0.098], ["N", 0.7981, 0.4955, 0.1854], ["O", 0.5345, 0.0483, 0.7126], ["O", 0.3617, 0.6589, 0.4049], ["Ge", 0.5734, 0.7924, 0.5443], ["Ge", 0.7347, 0.218, 0.9939], ["N", 0.8491, 0.3536, 0.3616], ["O", 0.2974, 0.5384, 0.6702], ["O", 0.6418, 0.9771, 0.3036], ["N", 0.2841, 0.7119, 0.8363], ["P", 0.1444, 0.4003, 0.518], ["P", 0.2885, 0.3833, 0.1715], ["O", 0.1952, 0.4275, 0.8493], ["O", 0.4497, 0.2509, 0.6312], ["N", 0.6361, 0.4223, 0.7921], ["P", 0.7498, 0.4278, 0.3053], ["O", 0.1561, 0.0531, 0.9252], ["O", 0.8023, 0.3573, 0.6402], ["Ge", 0.3412, 0.506, 0.3816], ["O", 0.8686, 0.0466, 0.285], ["O", 0.8049, 0.6098, 0.5274], ["Ge", 0.9411, 0.5567, 0.5131], ["P", 0.3426, 0.7664, 0.4886], ["O", 0.2969, 0.5003, 0.2413], ["O", 0.6002, 0.3079, 0.0302], ["N", 0.1812, 0.3871, 0.1031], ["O", 0.4466, 0.0013, 0.9101], ["O", 0.2369, 0.7666, 0.577], ["O", 0.6492, 0.7157, 0.4354], ["O", 0.8572, 0.1129, 0.9629], ["P", 0.8464, 0.4473, 0.0696], ["P", 0.688, 0.5905, 0.4915], ["O", 0.9767, 0.0063, 0.4597], ["N", 0.4127, 0.3549, 0.4022], ["N", 0.9234, 0.7564, 0.7346], ["P", 0.5247, 0.1911, 0.7057], ["P", 0.9749, 0.3545, 0.3537], ["O", 0.1253, 0.8516, 0.7658], ["P", 0.4937, 0.2736, 0.1039], ["O", 0.029, 0.6716, 0.5549], ["N", 0.6076, 0.5777, 0.6081], ["N", 0.3403, 0.9612, 0.73], ["P", 0.1881, 0.4974, 0.7418], ["Ge", 0.8489, 0.8037, 0.854], ["O", 0.2089, 0.509, 0.4606], ["O", 0.7831, 0.7235, 0.9768], ["Ge", 0.3766, 0.6558, 0.7246], ["P", 0.641, 0.7938, 0.7735], ["P", 0.7053, 0.6195, 0.9584], ["P", 0.283, 0.0093, 0.4341], ["O", 0.0945, 0.7751, 0.2756], ["P", 0.1575, 0.7316, 0.8337], ["N", 0.3488, 0.8867, 0.4141], ["N", 0.6794, 0.5017, 0.3976], ["P", 0.5108, 0.1127, 0.9352], ["P", 0.8764, 0.9782, 0.4096], ["P", 0.6017, 0.5452, 0.742], ["O", 0.9824, 0.4711, 0.0482], ["P", 0.6442, 0.0233, 0.4339], ["O", 0.6321, 0.0929, 0.9411], ["O", 0.9233, 0.9102, 0.915], ["N", 0.4015, 0.3705, 0.0962], ["O", 0.6585, 0.3449, 0.2711], ["O", 0.4825, 0.2101, 0.8403], ["N", 0.2646, 0.2708, 0.2744], ["N", 0.4332, 0.7417, 0.5856], ["O", 0.9452, 0.7508, 0.1668], ["O", 0.1968, 0.0292, 0.3402], ["N", 0.6707, 0.6517, 0.8176], ["O", 0.1685, 0.8905, 0.0873], ["N", 0.0185, 0.4129, 0.472], ["N", 0.2061, 0.2811, 0.4966], ["O", 0.4795, 0.5725, 0.7899], ["O", 0.5521, 0.942, 0.4994], ["P", 0.9915, 0.6494, 0.689], ["N", 0.5146, 0.8281, 0.7932], ["O", 0.9934, 0.0004, 0.079], ["P", 0.7222, 0.3273, 0.7386], ["O", 0.5027, 0.2147, 0.2252], ["O", 0.1245, 0.6006, 0.1263], ["O", 0.4497, 0.1546, 0.0481], ["O", 0.1273, 0.4274, 0.6492], ["O", 0.9512, 0.6255, 0.3582], ["O", 0.6107, 0.5987, 0.0419], ["O", 0.6753, 0.8011, 0.6425], ["O", 0.0259, 0.4444, 0.2527], ["O", 0.8003, 0.5141, 0.9576], ["N", 0.105, 0.6227, 0.7597], ["O", 0.934, 0.5311, 0.6793], ["O", 0.8388, 0.3178, 0.0467], ["Ge", 0.1571, 0.1624, 0.2686], ["P", 0.4511, 0.9516, 0.7792], ["O", 0.648, 0.2204, 0.6948], ["N", 0.7589, 0.9815, 0.4782], ["O", 0.1473, 0.1115, 0.1314], ["N", 0.3578, 0.1231, 0.4266], ["P", 0.0814, 0.4745, 0.1271], ["O", 0.0329, 0.2326, 0.3305], ["P", 0.9704, 0.7479, 0.2997], ["Ge", 0.2338, 0.903, 0.6652], ["P", 0.1248, 0.0165, 0.045], ["Ge", 0.0904, 0.756, 0.1101], ["N", 0.6132, 0.1578, 0.4417], ["O", 0.7702, 0.2649, 0.8459], ["O", 0.2033, 0.0028, 0.5503], ["O", 0.8931, 0.8372, 0.3644], ["Ge", 0.751, 0.0318, 0.2105], ["O", 0.7084, 0.156, 0.1383], ["O", 0.72, 0.8763, 0.8249], ["P", 0.3125, 0.2536, 0.4099], ["P", 0.8898, 0.9935, 0.0107], ["O", 0.0872, 0.737, 0.952]]}, "run_times": ["r²SCAN and HSE06 on the channel's crystal in our DFT code (4 atoms): 11 s on 16 vCPUs (Intel Xeon).", "melt, quench and vibrations of the glass with PET-MAD, 6 runs (113 atoms): 1,249 to 2,688 s each on 4 vCPUs (AMD EPYC, Intel Xeon).", "r²SCAN relaxation of the glass in our DFT code, 5 runs (113 atoms): 435 to 927 s each on 16 vCPUs (Intel Xeon).", "levels of the glass in our DFT code, once with HSE06 and twice with dielectric-dependent PBE0, 5 runs (113 atoms): 365 to 473 s each on 16 vCPUs (Intel Xeon).", "r²SCAN relaxation of the glass in our DFT code, with no result: 981 s on 16 vCPUs (Intel Xeon).", "melt and quench of the insulator on the channel with PET-MAD, 10 runs (298 atoms): 771 to 2,340 s each on 16 vCPUs (AMD EPYC, Intel Xeon).", "r²SCAN relaxation of the stack in our DFT code, 10 runs (388 atoms): 899 to 1,591 s each on 16 vCPUs (Intel Xeon)."]}